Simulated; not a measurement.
{"formula": "RbPuI6", "space_group": "C2/m", "property": "band gap", "method": {"name": "HSE06, without phonons or spin–orbit coupling", "program": "dft", "known_error": "We have no test on such magnets, and in our tests on four magnetic dioxides of actinides HSE06 missed the measured gap by 0.3 eV on average."}, "notes": ["Whether the gap is direct is judged in the zone of the magnetic cell, which is twice as large as the crystal's primitive cell and folds its bands.", "HSE06 with spin–orbit coupling isn't set up here for magnets.", "Spin–orbit coupling, which is left out, splits a partly filled f shell, and may change this gap markedly.", "The remaining notes are on the crystal's structure and ground state.", "A partly filled 5f shell has several states in r²SCAN, and a calculation can end in one that is up to 0.1 eV per atom above the lowest, with another gap and another ranking of the magnetic orders.", "r²SCAN+rVV10 can give a metal moments that are too large, or that the real one lacks, and can choose the wrong order."], "caution": "The crystal's structure or ground state is in some doubt; see the notes after the results.", "structure": {"cell": {"a": 9.541, "b": 10.936, "c": 7.044, "beta": 102.9}, "sites": [["Rb", "2a", 0, 0, 0], ["Pu", "2d", 0, 0.5, 0.5], ["I", "4i", 0.2075, 0, 0.5775], ["I", "8j", 0.0928, 0.3054, 0.7953]], "relaxed_in": "r²SCAN+rVV10", "starting_structure": "a calculated one from the Alexandria database"}, "values": {"band_gap_eV": 0.17, "gap_type": "indirect", "least_direct_gap_eV": 0.26, "band_gap_with_spin_orbit_eV": null}, "ground_state": {"method": "r²SCAN+rVV10", "program": "dft", "energy_above_hull_meV_per_atom": 122, "band_gap_eV": 0.0, "band_gap_with_spin_orbit_eV": 0.0, "magnetic_order": "antiferromagnetic"}, "notes_on_the_results": {"notes": ["The remaining notes are on the crystal's structure and ground state.", "The crystal's relaxation moved far from the starting structure.", "The ground state's moments on plutonium are the spins alone, without the orbital moments that spin–orbit coupling brings. The real moments on plutonium, and their order, may be quite different, or they may vanish.", "r²SCAN puts the filled 5f levels of plutonium too high and the empty ones too low, which can close a gap. Such salts are usually insulators, so the real crystal may well have a gap.", "Spin–orbit coupling takes the ground state's density of states at the Fermi level from 0.31 to 0.65 per eV per atom. So large a change may come from a sharp peak, and is then unreliable."]}, "run_times": {"this_property": ["HSE06 single point with band energies, 4 runs (16 atoms, 20 k-points, spin-polarised): from 18 min (bands at 5 k-points) to 22 min (bands at 13 k-points) on 32 vCPUs (AMD EPYC), summing to 82 min.", "PBEsol+U single point, 2 runs (16 atoms, 4 k-points, spin-polarised): 22 to 75 s each on 4 vCPUs (AMD EPYC).", "PBEsol+U search for the lowest filling of the orbitals (16 atoms, 4 k-points, spin-polarised, light settings): 84 s on 4 vCPUs (AMD EPYC).", "Together these used 44 vCPU-hours."]}}